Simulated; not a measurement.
{"formula": "SrPuRuO6", "space_group": "P-31c", "property": "orbital make-up of the electronic states", "method": {"name": "r²SCAN+U (U = 1 eV on Pu), with Löwdin's projections of the states", "program": "dft", "known_error": "We haven't tested it with a U on an f shell, and without a U another choice of orbitals often changes a share by 10 to 60% of itself, and typically moves a centre by 0.1 eV, or by 0.3 for an early metal's d and 0.7 for a metal's p."}, "notes": ["The DFT code projects the states on free atoms' orbitals, made orthogonal by Löwdin's method, and our own script averages over energy, so counts and shares are approximate.", "A shell's centre is the mean energy of the middle 80% of its filled states, over all its element's atoms, and its marks are the means around their 10% and 90% points. Its count includes its share of the bonds, so a formally empty shell has one too.", "What a shell has below the lowest energy that is counted, as in the 2s bands of N, O and F, is left out, so its count can be short.", "Energies are from the valence-band top, and states are counted down to −12 eV. A shell may have gaps between its marks, so its centre is a mean and needn't be a level. Weight in a distant band can pull a mark far out, and the centre too.", "The U lowers the filled states of the shell that it acts on and raises the empty ones, so these figures depend on its size.", "In reality the 5f states of Pu are much changed by spin–orbit coupling and by correlation, which are left out, so their figures are only a rough guide.", "The shares of the highest filled and the lowest empty state are means over any states that are degenerate with them. Those within 0.3 eV can differ, since a flatter band nearby can outweigh that state.", "The rest of the states lies in shells that aren't named, such as most elements' outer s, or in no orbital, as between the atoms. Most metals' empty p shells aren't projected on, so their neighbours' counts and shares take in part of that weight.", "The empty d shell of Sr is projected on for the shares, and not for the counts.", "The d shells of Sr and Pu are wide enough to take in part of the neighbours' states, so their weight in the filled states can be too high.", "The remaining notes are on the crystal's structure and ground state.", "r²SCAN+U can choose the wrong magnetic order, or give one to a crystal that really has none."], "caution": "The crystal's structure or ground state is in some doubt; see the notes after the results.", "values": {"filled_shells": {"Pu 6d": {"electrons_per_atom": 1.5, "centre_eV": -3.77, "lower_mark_eV": -5.6, "upper_mark_eV": -1.6}, "Pu 5f": {"electrons_per_atom": 4.7, "centre_eV": -1.8, "lower_mark_eV": -3.5, "upper_mark_eV": -0.5}, "Ru 4d": {"electrons_per_atom": 5.5, "centre_eV": -4.16, "lower_mark_eV": -5.7, "upper_mark_eV": -0.3}, "O 2p": {"electrons_per_atom": 4.8, "centre_eV": -2.78, "lower_mark_eV": -5.1, "upper_mark_eV": -0.9}}, "shares_within_0.3_eV_of_the_valence_band_top_percent": {"O 2p": 52, "Ru 4d": 30, "Pu 5f": 13, "Sr 4d": 2, "Pu 6d": 1, "the rest": 3}, "shares_within_0.3_eV_of_the_conduction_band_bottom_percent": {"Ru 4d": 50, "O 2p": 25, "Pu 5f": 19, "Pu 6d": 2, "Sr 4d": 1, "the rest": 2}, "shares_of_the_highest_filled_state_percent": {"O 2p": 56, "Ru 4d": 30, "Pu 5f": 9, "Sr 4d": 1, "Pu 6d": 1, "the rest": 3}, "shares_of_the_lowest_empty_state_percent": {"Ru 4d": 49, "Pu 5f": 26, "O 2p": 20, "Sr 4d": 2, "Pu 6d": 2, "the rest": 2}}, "structure": {"cell": {"a": 5.447, "c": 10.554}, "sites": [["Sr", "2b", 0, 0, 0], ["Pu", "2c", "1/3", "2/3", 0.25], ["Ru", "2d", "2/3", "1/3", 0.25], ["O", "12i", 0.0248, 0.3801, 0.6468]], "relaxed_in": "r²SCAN+U (U = 1 eV on Pu)", "starting_structure": "a calculated one from the Alexandria database"}, "ground_state": {"method": "r²SCAN+U", "program": "dft", "energy_above_hull_meV_per_atom": 72, "magnetic_order": "antiferromagnetic"}, "notes_on_the_results": {"notes": ["The remaining notes are on the crystal's structure and ground state.", "The ground state's moments on plutonium are the spins alone, without the orbital moments that spin–orbit coupling brings. The real moments on plutonium, and their order, may be quite different, or they may vanish.", "In its magnetic order, a distortion strains the crystal by up to 0.2% and shifts atoms by up to 0.02 Å, which is averaged out in the structure that is given.", "The electrons with a U may settle in several states, and this is the lowest that a search found in this cell.", "The crystal has moments on Ru, which has no U, and in our tests on such compounds the gap in r²SCAN+U was typically a third of HSE06's.", "The ground state leaves out spin–orbit coupling, which is strong on Ru, and can change or remove the moments, and with them the order and any gap.", "A further run with spin–orbit coupling ended with markedly other moments than the ground state's, which may or may not be the coupling's doing."]}, "run_times": {"this_property": ["r²SCAN+U single point with density of states, 2 runs (36 atoms, 45 k-points, 360-point k-mesh for the density of states, spin-polarised): 3.4 to 4.3 min each on 16 vCPUs (Intel Xeon).", "Of these, the runs added for the analysis of the shells (methods run: r²SCAN+U) used 54 vCPU-minutes.", "Of these, the runs added for the analysis of the band edges (methods run: r²SCAN+U) used 69 vCPU-minutes.", "A calculation may also rest on runs that weren't added for it."]}}